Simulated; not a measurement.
{"formula": "C24H26N4O6S2", "space_group": "P-1", "property": "orbital make-up of the electronic states", "method": {"name": "r²SCAN+rVV10, with Löwdin's projections of the states", "program": "our DFT code", "known_error": "In our tests on 61 crystals, our DFT code and VASP agreed within 0.05 eV on a centre and 1 point on a share nine times in ten, but another choice of orbitals often changes a share by 10 to 60% of itself, and typically moves a centre by 0.1 eV, or by 0.3 for an early metal's d and 0.7 for a metal's p."}, "notes": ["Our DFT code projects the states on free atoms' orbitals, made orthogonal by Löwdin's method, and our own script averages over energy, so counts and shares are approximate.", "A shell's centre is the mean energy of the middle 80% of its filled states, over all its element's atoms, and its marks are the means around their 10% and 90% points. Its count includes its share of the bonds, so a formally empty shell has one too.", "Energies are from the valence-band top, and states are counted down to −12 eV. A shell may have gaps between its marks, so its centre is a mean and needn't be a level. Weight in a distant band can pull a mark far out, and the centre too.", "The shares of the highest filled and the lowest empty state are means over any states that are degenerate with them. Those within 0.3 eV can differ, since a flatter band nearby can outweigh that state.", "The rest of the states lies in shells that aren't named, such as most elements' outer s, or in no orbital, as between the atoms.", "The remaining notes are on the crystal's structure and ground state.", "In a crystal of molecules, the gap in r²SCAN+rVV10 was typically 35 to 45% narrower than by G₀W₀ in our tests."], "caution": "Some of these results are doubtful; see the notes after them.", "structure": {"cell": {"a": 6.658, "b": 7.345, "c": 12.322, "alpha": 96.37, "beta": 103.19, "gamma": 98.48}, "sites": [["C", "2i", 0.013, 0.4194, 0.028], ["C", "2i", 0.0954, 0.106, 0.132], ["C", "2i", 0.0896, 0.8216, 0.8668], ["C", "2i", 0.1285, 0.6682, 0.9172], ["C", "2i", 0.1642, 0.1642, 0.4551], ["C", "2i", 0.2115, 0.4684, 0.3804], ["C", "2i", 0.2313, 0.1978, 0.0759], ["C", "2i", 0.284, 0.3044, 0.403], ["C", "2i", 0.3165, 0.5966, 0.3286], ["C", "2i", 0.4271, 0.6014, 0.6798], ["C", "2i", 0.4676, 0.2728, 0.3733], ["C", "2i", 0.4965, 0.5608, 0.2976], ["H", "2i", 0.0352, 0.8844, 0.2144], ["H", "2i", 0.0248, 0.0855, 0.3929], ["H", "2i", 0.0708, 0.498, 0.4039], ["H", "2i", 0.1107, 0.2307, 0.5244], ["H", "2i", 0.2008, 0.8892, 0.8251], ["H", "2i", 0.2863, 0.9253, 0.1905], ["H", "2i", 0.2591, 0.7243, 0.3141], ["H", "2i", 0.27, 0.6146, 0.9139], ["H", "2i", 0.2593, 0.0641, 0.4878], ["H", "2i", 0.2913, 0.3932, -0.0174], ["H", "2i", 0.2845, 0.6273, 0.7023], ["H", "2i", 0.3746, 0.1523, 0.0666], ["H", "2i", 0.4724, 0.8534, 0.6098], ["O", "2i", 0.1532, 0.2869, 0.7405], ["O", "2i", 0.4625, 0.3669, 0.8976], ["O", "2i", 0.4343, 0.1036, 0.7536], ["N", "2i", 0.139, 0.9553, 0.1781], ["N", "2i", 0.1854, 0.3441, 0.027], ["S", "2i", 0.3778, 0.2862, 0.7775]], "relaxed_in": "r²SCAN+rVV10", "starting_structure": "a measured one from the Crystallography Open Database"}, "values": {"filled_shells": {"C 2p": {"electrons_per_atom": 2.7, "centre_eV": -5.24, "lower_mark_eV": -9.4, "upper_mark_eV": -1.5}, "H 1s": {"electrons_per_atom": 0.6, "centre_eV": -6.35, "lower_mark_eV": -10.1, "upper_mark_eV": -3.6}, "O 2p": {"electrons_per_atom": 4.9, "centre_eV": -3.76, "lower_mark_eV": -7.5, "upper_mark_eV": -1.7}, "N 2p": {"electrons_per_atom": 3.5, "centre_eV": -6.36, "lower_mark_eV": -10.0, "upper_mark_eV": -1.4}, "S 3p": {"electrons_per_atom": 1.4, "centre_eV": -7.11, "lower_mark_eV": -9.7, "upper_mark_eV": -5.0}}, "shares_within_0.3_eV_of_the_valence_band_top_percent": {"C 2p": 57, "N 2p": 41, "O 2p": 1, "the rest": 1}, "shares_within_0.3_eV_of_the_conduction_band_bottom_percent": {"C 2p": 63, "N 2p": 33, "the rest": 4}, "shares_of_the_highest_filled_state_percent": {"C 2p": 58, "N 2p": 40, "O 2p": 1, "the rest": 1}, "shares_of_the_lowest_empty_state_percent": {"C 2p": 59, "N 2p": 38, "the rest": 3}}, "ground_state": {"method": "r²SCAN+rVV10", "program": "our DFT code", "energy_above_hull_meV_per_atom": 179, "magnetic_order": "none"}, "notes_on_the_results": {"notes": ["What a shell has below the lowest energy that is counted, as in the 2s bands of N, O and F, is left out, so its count can be short. That limit may run through a band here, so the marks and centres of H 1s may depend on it.", "The remaining notes are on the crystal's structure and ground state.", "Its volume ends 7% smaller than in the measured structure from which it began. The calculation leaves out thermal and zero-point expansion."]}, "run_times": {"this_property": ["Our DFT code, r²SCAN+rVV10 single point with density of states (62 atoms, 48 k-points, 360-point k-mesh for the density of states): 2.2 min on 16 vCPUs (AMD EPYC)."]}}